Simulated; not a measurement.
{"series": "Scattering at the faces of Rh (fcc), with about 8 H atoms on each nm², laid at random and annealed", "what_changes": "the face", "about": "These values are gathered from the members' own records, and the series may have further members that aren't given here. A pair of members is compared in the methods that have both. The methods disagree on it if two put it in opposite orders, each by more than any stated margin, and it's otherwise too close to tell if one is within that margin. Signs are counted likewise. A percentage is null where the mean size is within the margin. Agreement between methods doesn't show that they're right.", "quantities": [{"quantity": "drift_lost", "methods_and_checks": ["Plane-wave PAW DFT in the DFT code gave the probabilities with which the face reflects each Bloch state at the Fermi level of a half-infinite crystal into each other one. Boltzmann's equation then gave what that costs a current along the face, with the crystal's own band velocities and one mean free path for all states. Nothing is fitted. Structures were relaxed in r²SCAN (with rVV10 under a sheet), in cells about 1 nm wide, but for steps and ordered layers. A learned potential first relaxed any defects and roughness, and annealed or melted any cover that was laid at random, which may have ordered. All methods share those structures. Faces and their endings were chosen by their geometry, and not by their energies. drift_lost is 0 for a face that keeps every electron's velocity along it, and 1 for a diffuse one, and it passes 1 where electrons are turned back. One minus it is the specularity that gives a thick film the same resistivity under Fuchs' boundary condition on this crystal's own Fermi surface. That isn't the one that the free-electron formula would fit, nor the share that keeps its wavevector. The added resistivity times the thickness is for one such face on a film that is much thicker than the mean free path, and doesn't depend on that path. Both are means over the current's directions in the face, unless one is named. A point defect's cross-section is the rise in drift_lost over the flat bare face's, times the area for each defect. The atoms are frozen. Left out are roughness on scales beyond the cell, any conduction by surface states or by a covering layer itself, collisions while an electron lingers at the face, and a thin film's own quantised bands. This method missed its lab check. The main method differed from 14 measured rises in resistivity of thin single-crystal films, of 6 elemental metals, by a factor of 1.8 on average (all too low), with a guessed roughness or cover and the other face diffuse. In the one magnet it was over fourfold too low. It differed from 12 measured effects of covering or roughening a face by a factor of 2.0 on average, and on differences between one metal's covers did hardly better than predicting none. Nearly all of those measurements are from one laboratory. No compound has a firm check. Earlier calculations of scattering at faces missed too. For adsorbates in eight small cells, a cutoff of 570 eV, a thicker slab and a denser self-consistent mesh each moved drift_lost by at most 1.5%, four times the summed k-points by at most 3% (but one bare face's by 7%), and a deeper and finer relaxation by at most 6%. Cells 1.5 times as wide moved it by at most 3% for four rough faces and by +13% for an oxidised one, and raised four lone adsorbates' cross-sections by 0 to 23%. A smearing of 0.2 eV can itself change a face's reflections. Quantum wave packets, in tight-binding models fitted to DFT, were run on wide unrelaxed films 4 to 10 nm thick, with a lifetime of 15 fs. Their rise over the bulk's resistivity was the following multiple of this model's for the same finite film: 1.07 to 1.4 for rough Cu(111) and Cu(100), 1.4 to 1.6 for rough Rh(111), 1.6 to 2.4 for rough Mo(100), 0.8 to 0.9 for flat Cu(111), 1.2 to 1.3 for flat Rh(111), and 1.6 to 1.9 for flat Mo(100). On flat Cu(100) they gave a rise of 2 to 4%, where this model gives under 0.5%."], "members": [{"member": "Rh(111)", "r²SCAN": 0.675, "PBEsol": 0.67, "LAK": 0.695}, {"member": "Rh(100)", "r²SCAN": 0.475, "PBEsol": 0.459, "LAK": 0.495}], "agreement": {"margin": 0.02, "all methods": {"on_each_member's_sign": {"agree": 2, "disagree": 0}, "on_each_pair's_order": {"agree": 1, "disagree": 0}}, "PBEsol against r²SCAN": {"on_each_member's_sign": {"agree": 2, "disagree": 0}, "on_each_pair's_order": {"agree": 1, "disagree": 0}, "mean_difference": -0.0105, "mean_absolute_difference_as_percent_of_the_mean_size": 1.8, "mean_absolute_difference_in_changes_between_members_as_percent_of_their_mean_size": 5.5}, "LAK against r²SCAN": {"on_each_member's_sign": {"agree": 2, "disagree": 0}, "on_each_pair's_order": {"agree": 1, "disagree": 0}, "mean_difference": 0.02, "mean_absolute_difference_as_percent_of_the_mean_size": 3.5, "mean_absolute_difference_in_changes_between_members_as_percent_of_their_mean_size": 0.0}}}, {"quantity": "one face's added resistivity times the film's thickness, in µΩ cm nm", "methods_and_checks": ["Plane-wave PAW DFT in the DFT code gave the probabilities with which the face reflects each Bloch state at the Fermi level of a half-infinite crystal into each other one. Boltzmann's equation then gave what that costs a current along the face, with the crystal's own band velocities and one mean free path for all states. Nothing is fitted. Structures were relaxed in r²SCAN (with rVV10 under a sheet), in cells about 1 nm wide, but for steps and ordered layers. A learned potential first relaxed any defects and roughness, and annealed or melted any cover that was laid at random, which may have ordered. All methods share those structures. Faces and their endings were chosen by their geometry, and not by their energies. drift_lost is 0 for a face that keeps every electron's velocity along it, and 1 for a diffuse one, and it passes 1 where electrons are turned back. One minus it is the specularity that gives a thick film the same resistivity under Fuchs' boundary condition on this crystal's own Fermi surface. That isn't the one that the free-electron formula would fit, nor the share that keeps its wavevector. The added resistivity times the thickness is for one such face on a film that is much thicker than the mean free path, and doesn't depend on that path. Both are means over the current's directions in the face, unless one is named. A point defect's cross-section is the rise in drift_lost over the flat bare face's, times the area for each defect. The atoms are frozen. Left out are roughness on scales beyond the cell, any conduction by surface states or by a covering layer itself, collisions while an electron lingers at the face, and a thin film's own quantised bands. This method missed its lab check. The main method differed from 14 measured rises in resistivity of thin single-crystal films, of 6 elemental metals, by a factor of 1.8 on average (all too low), with a guessed roughness or cover and the other face diffuse. In the one magnet it was over fourfold too low. It differed from 12 measured effects of covering or roughening a face by a factor of 2.0 on average, and on differences between one metal's covers did hardly better than predicting none. Nearly all of those measurements are from one laboratory. No compound has a firm check. Earlier calculations of scattering at faces missed too. For adsorbates in eight small cells, a cutoff of 570 eV, a thicker slab and a denser self-consistent mesh each moved drift_lost by at most 1.5%, four times the summed k-points by at most 3% (but one bare face's by 7%), and a deeper and finer relaxation by at most 6%. Cells 1.5 times as wide moved it by at most 3% for four rough faces and by +13% for an oxidised one, and raised four lone adsorbates' cross-sections by 0 to 23%. A smearing of 0.2 eV can itself change a face's reflections. Quantum wave packets, in tight-binding models fitted to DFT, were run on wide unrelaxed films 4 to 10 nm thick, with a lifetime of 15 fs. Their rise over the bulk's resistivity was the following multiple of this model's for the same finite film: 1.07 to 1.4 for rough Cu(111) and Cu(100), 1.4 to 1.6 for rough Rh(111), 1.6 to 2.4 for rough Mo(100), 0.8 to 0.9 for flat Cu(111), 1.2 to 1.3 for flat Rh(111), and 1.6 to 1.9 for flat Mo(100). On flat Cu(100) they gave a rise of 2 to 4%, where this model gives under 0.5%."], "members": [{"member": "Rh(111)", "r²SCAN": 3.5, "PBEsol": 3.5, "LAK": 3.6}, {"member": "Rh(100)", "r²SCAN": 3.17, "PBEsol": 3.08, "LAK": 3.27}], "agreement": {"margin": 0.3, "all methods": {"on_each_member's_sign": {"agree": 2, "disagree": 0}, "on_each_pair's_order": {"agree": 1, "disagree": 0}}, "PBEsol against r²SCAN": {"on_each_member's_sign": {"agree": 2, "disagree": 0}, "on_each_pair's_order": {"agree": 1, "disagree": 0}, "mean_difference": -0.045, "mean_absolute_difference_as_percent_of_the_mean_size": 1.3, "mean_absolute_difference_in_changes_between_members_as_percent_of_their_mean_size": 27.3}, "LAK against r²SCAN": {"on_each_member's_sign": {"agree": 2, "disagree": 0}, "on_each_pair's_order": {"agree": 1, "disagree": 0}, "mean_difference": 0.1, "mean_absolute_difference_as_percent_of_the_mean_size": 3.0, "mean_absolute_difference_in_changes_between_members_as_percent_of_their_mean_size": 0.0}}}]}